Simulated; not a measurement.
{"formula": "NiSe2", "space_group": "Pa-3", "property": "relaxed structure and ground state", "method": {"name": "OFR2", "program": "VASP 6.6.1", "in_general": "The crystal is relaxed with density functional theory in VASP, a plane-wave PAW code, using OFR2, a meta-GGA functional that takes the density's Laplacian in place of the orbitals' kinetic energy, with spin. DFT starts from a learned potential's guess (PET-MAD or PET-OMat) where that lies near the starting structure, and from the starting structure too where the guess goes far. A few collinear magnetic orders are tried wherever a moment survives, and the relaxation keeps the starting symmetry unless such an order lowers it. All this is at 0 K, for perfectly ordered crystals, without zero-point energy, spin–orbit coupling, a Hubbard U or long-range dispersion forces. VASP gives the energies, forces and stresses, and our own optimiser moves the atoms and the cell, with the stress corrected for the finite cutoff. In our tests 14 of 17 magnets with up to four atoms gave a result, for 4 to 38 core-hours each, and most larger ones hadn't after three hours on 16 CPUs. Its stress missed its energy's slope by enough to move the volumes of elemental H, Mn and Fe by 4 to 5%, and its forces on Zr were noisy by up to 0.08 eV/Å. Two elements that it doesn't take here converged in it to energies that seem too low by over 0.1 eV per atom, and a compound could do the same.", "caveats": ["In our tests this functional took one or more elements, which it isn't run on, to energies that seem too low by over 0.1 eV per atom. A compound could do the same."]}, "structure": {"cell": {"a": 5.861}, "sites": [["Ni", "4a", 0, 0, 0], ["Se", "8c", 0.375, 0.375, 0.375]], "relaxed_in": "OFR2", "starting_structure": "a measured one from the Crystallography Open Database", "before_relaxation": {"space_group": "Pa-3", "cell": {"a": 5.961}, "sites": [["Ni", "4a", 0, 0, 0], ["Se", "8c", 0.38, 0.38, 0.38]]}}, "values": {"volume_Å3_per_atom": 16.78, "density_g_per_cm3": 7.15, "formation_energy_eV_per_atom": -0.291, "band_gap_eV": 0.0, "magnetic_order": "none"}, "measured": ["Measured at an unlisted temperature: a = 5.961 Å (Adachi et al., Journal of the Physical Society of Japan 26, 631, 1969; COD 1537617). The relaxed volume is 5.0% smaller. In the measured cell, the relaxed fractional coordinates put every atom within 0.06 Å of its measured place. One Se atom's nearest Se in the measured crystal lies at 2.48 Å, and in the relaxed one those two lie 2.54 Å apart. Either the calculation or the measurement may be at fault, since published coordinates are often much less sure than the cell."], "notes_on_the_results": {"notes": ["Relaxed NiSe₂: space group Pa-3, 12 atoms in the primitive cell, 16.78 Å³ per atom, 7.15 g/cm³", "Neighbours: Ni has 6 Se at 2.43 Å [NiSe₆ octahedron, angles 85 to 95°]. Se has 3 Ni at 2.43 Å and 1 Se at 2.54 Å.", "Formation energy: −0.291 eV per atom, from ferromagnetic fcc Ni (space group Fm-3m) and trigonal Se (space group P3_121).", "Magnetism: no moments. No lower state came from starting with parallel or opposed spins.", "Band gap (OFR2): none, so it is a metal. The density of states at the Fermi level, averaged over about 0.1 eV, is 0.56 per eV per atom."]}, "run_times": {"this_calculation": ["VASP, OFR2 single point, 6 runs (12 atoms): from 83 s (3×3×3 k-mesh, spin-polarised, light settings) to 5.5 min (128 k-points, spin-polarised, light settings) on 4 vCPUs (AMD EPYC), summing to 21 min.", "VASP, OFR2 single point, 4 runs (spin-polarised, light settings): from 3.4 min (12 atoms, 128 k-points) to 10 min (24 atoms, 64 k-points) on 16 vCPUs, summing to 28 min.", "The learned potential PET-OMat, finite-difference Hessian to precondition DFT's relaxation (12 atoms): 12 s on 4 vCPUs (AMD EPYC).", "VASP, OFR2 relaxation (12 atoms, 5×5×5 k-mesh, 4 steps): 4.1 min on 16 vCPUs (AMD EPYC).", "VASP, OFR2 single point with band energies (12 atoms, 250 k-points, bands at 65 k-points): 19 min on 16 vCPUs (AMD EPYC).", "Together these used 15 vCPU-hours."]}}